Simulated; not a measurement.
{"material": "LaSi₂ on Ga₂AsP(001)", "family": "semiconductors under one contact", "design": {"semiconductor": "Ga2AsP", "face": "(001)", "contact": "LaSi2"}, "name": "LaSi₂ on Ga₂AsP(001)", "semiconductor": "Ga2AsP", "semiconductor_face": "(001)", "contact": "LaSi2", "contact_structure": "ThSi₂ type", "contact_space_group": "I4_1/amd", "spin": "none, so any magnetic order is left out", "terminating_element": null, "segregated_element": null, "method": "Periodic cells of alternating semiconductor and contact, each with two interfaces and its own orientation of the contact, which takes the strain. The learned potential PET-MAD chose each cell's endings and arrangement. Our DFT code then relaxed all but the semiconductor's middle in r²SCAN (PAW, 480 eV). A barrier joins r²SCAN's Fermi level to the bulk's HSE06 band edges through the electrostatic potential in that middle, with spin–orbit coupling in the valence edge. It and the interface energy are means of the cell's two interfaces. The interface energy is against the bulk semiconductor and the strained contact, whose strain energy is the learned potential's, at the chemical potentials given, which are in the middle of any range that is left free, and against the pure element for any added atoms. That with no reservoir has each cell at the potentials that favour it least, of those that the two crystals allow with the difference between the two mixed elements held as given. A relaxation has settled once its forces are under 0.12 eV/Å and the next step promises under 0.03 eV, or once they are under 0.35 eV/Å and two steps have gained under 0.03 eV.", "check_against_measurements": {"summary": "The calculated electron barriers were compared with 84 published values, for cleanly laid metals and a few silicides on 16 semiconductors, and their difference between two semiconductors under one contact was 0.42 eV off (root mean square), or 0.38 eV without two partly finished cases. Diamond, SiC, GaN and ZnO were then set aside, as their barriers had been 0.6 to 1.2 eV off in separate checks of changing the contact, and on the other eleven it was 0.30 eV off, against 0.58 eV for predicting none, with barriers that were 0.16 eV too low on average, and nearly 0.4 eV on ZnS, ZnTe and CdTe. The difference between two contacts on one III–V crystal was worse than predicting none, and so was that between two nitrides or other such compounds on Si or Ge. On Ge, counting a later comparison, six of the seven contacts that were calculated under 0.35 eV measure 0.49 to 0.60. The ordered alloys, InAs, GaSb, AlSb, AlP, BP, BAs, BeTe, CdSe, the polar faces of CdS, compound contacts on any of these but Si and Ge, hole barriers, interface energies and the effect of changing the face are unchecked.", "properties": {"electron barrier": {"bar": "missed, with an error in a change of 0.42 eV, against a bar of 0.40 and 1.50 for predicting no change, once two partly finished cases are counted", "least_change_taken_as_resolved": "0.45 eV"}}, "failed": {"a barrier's change between two contacts on one III–V crystal": "an error in a change of 0.22 eV, against a bar of 0.40 and 0.17 for predicting no change", "a barrier's change between two nitrides or other such compounds on Si or Ge": "an error in a change of 0.36 eV, against a bar of 0.40 and 0.26 for predicting no change"}}, "notes": ["arsenic's chemical potential is against its layers as r²SCAN relaxed them, which lie much further apart than in grey arsenic", "every interface is clean and at 0 K; the search lets the outer 3 to 4 Å of each crystal mix, which for a reactive metal can take up most or all of the contact, as that may be only 11 Å thick", "the search is short and can miss the lowest arrangement, and the barriers have no image lowering or band bending", "the k-mesh is shifted to leave out the zone's centre, so states at a band's very edge aren't sampled; a negative barrier means that the Fermi level lies in the band, and its size is rough", "VASP supplied the band edges' small steps from the k-mesh to the true extrema, and the spin–orbit shift", "the two mixed elements' chemical potentials differ as the energies of formation of GaAs and GaP do, or as nearly as the contact allows", "Ga₂AsP is an ordered crystal, which stands for the alloy with equal parts"], "caution": "Some of these results are doubtful; see the notes after them.", "electron_barrier_eV": 0.98, "hole_barrier_eV": 0.82, "hse06_band_gap_eV": 1.81, "interface_energy_J_per_m2": 0.14, "interface_energy_with_no_reservoir_J_per_m2": 0.93, "values_are": "means over the cells", "cells_without_a_result": 0, "barrier_standard_error_eV": 0.41, "barrier_standard_error_is": "from the difference between a cell's two interfaces", "chemical_potentials_against_the_elements_eV": {"Ga": -0.44, "As": -0.44, "P": -0.59, "La": -1.06, "Si": -0.53}, "cells": [{"contact_face": "(001)", "contact_strains_percent": [0.4, 0.4], "area_angstrom2": 77.2, "formula": "As25Ga45La25P25Si40", "electron_barrier_eV": 0.98, "hole_barrier_eV": 0.82, "interface_energy_J_per_m2": 0.14, "rough_electron_barriers_at_the_semiconductors_upper_and_lower_faces_from_the_field_in_its_middle_eV": [0.57, 1.4], "k_mesh": [4, 4, 1], "largest_force_eV_per_angstrom": 0.079, "relaxation_settled": true, "thickest_mixed_layer_angstrom": 2.5, "contact_atoms": 65, "contact_atoms_over_3.6_angstrom_from_the_semiconductors": 50, "structure_from_the_learned_potential": {"lattice_angstrom": [[-7.861, 3.931, 0.0], [-3.93, -7.861, 0.0], [-2.13, 4.196, 46.345]], "species": ["Si", "Si", "Si", "Si", "Si", "Si", "Si", "Si", "La", "La", "La", "La", "As", "P", "P", "P", "P", "P", "Ga", "Ga", "Ga", "Ga", "Ga", "As", "As", "As", "As", "As", "Ga", "Ga", "Ga", "Ga", "Ga", "P", "P", "P", "P", "P", "Ga", "Ga", "Ga", "Ga", "Ga", "As", "As", "As", "As", "As", "Ga", "Ga", "Ga", "Ga", "Ga", "P", "P", "P", "P", "P", "Ga", "Ga", "Ga", "Ga", "Ga", "As", "As", "As", "As", "As", "Ga", "Ga", "Ga", "Ga", "Ga", "P", "P", "P", "P", "P", "Ga", "Ga", "Ga", "Ga", "Ga", "As", "As", "As", "As", "As", "Ga", "Ga", "Ga", "Ga", "Ga", "P", "P", "P", "P", "P", "Ga", "Ga", "La", "Ga", "Ga", "Ga", "As", "As", "As", "As", "La", "La", "La", "La", "Si", "Si", "Si", "Si", "Si", "Si", "Si", "Si", "La", "La", "La", "La", "Si", "Si", "Si", "Si", "Si", "Si", "Si", "Si", "La", "La", "La", "La", "Si", "Si", "Si", "Si", "Si", "Si", "Si", "Si", "La", "La", "La", "La", "Si", "Si", "Si", "Si", "Si", "Si", "Si", "Si", "La", "La", "La", "La"], "cartesian_positions_angstrom": [[-4.825, -1.218, -17.13], [-6.732, -5.22, -17.098], [-8.695, 0.809, -17.047], [-10.747, -3.304, -17.019], [-9.746, -1.228, -16.102], [-5.72, -3.162, -15.981], [-3.835, 0.677, -15.956], [-7.732, 2.638, -15.816], [-8.605, -4.255, -14.794], [-6.876, -0.469, -14.775], [-2.817, -2.134, -14.73], [-4.911, -6.146, -14.644], [-9.783, -1.685, -13.748], [-5.978, -3.789, -12.84], [-1.993, -0.139, -12.625], [-1.881, -3.679, -12.49], [-5.85, 0.812, -12.328], [-9.85, -4.811, -12.275], [-4.085, -3.895, -11.309], [-7.743, -4.061, -11.225], [-0.119, -0.184, -11.195], [-3.829, 0.121, -11.175], [-7.796, 0.118, -11.057], [-3.922, -5.928, -9.888], [-7.853, -2.002, -9.848], [-3.982, -1.939, -9.812], [-7.758, -5.885, -9.62], [-7.929, 1.976, -9.549], [-9.83, -1.959, -8.404], [-5.918, -1.97, -8.348], [-5.79, -5.905, -8.279], [-5.863, 1.98, -8.261], [-2.076, -1.985, -8.255], [-9.822, -3.893, -6.964], [-1.986, -3.967, -6.96], [-5.878, -3.923, -6.958], [-5.897, -0.016, -6.957], [-1.966, -0.006, -6.932], [-7.861, -3.931, -5.61], [-7.861, 0.0, -5.61], [-3.93, -3.931, -5.61], [-3.93, 0.0, -5.61], [0.0, 0.0, -5.61], [-7.861, -1.965, -4.171], [-7.861, 1.965, -4.171], [-3.93, -1.965, -4.171], [-3.93, 1.965, -4.171], [-3.93, -5.896, -4.171], [-9.826, -1.965, -2.731], [-1.965, -1.965, -2.731], [-5.896, -1.965, -2.731], [-5.896, 1.965, -2.731], [-5.896, -5.896, -2.731], [-9.826, -3.931, -1.39], [-1.965, -3.931, -1.39], [-5.896, -3.931, -1.39], [-5.896, 0.0, -1.39], [-1.965, 0.0, -1.39], [-7.861, -3.931, -0.048], [-7.861, 0.0, -0.048], [-3.93, -3.931, -0.048], [-3.93, 0.0, -0.048], [0.0, 0.0, -0.048], [-7.861, -1.965, 1.39], [-7.861, 1.965, 1.39], [-3.93, -1.965, 1.39], [-3.93, 1.965, 1.39], [-3.93, -5.896, 1.39], [-9.826, -1.965, 2.83], [-1.965, -1.965, 2.83], [-5.896, -1.965, 2.83], [-5.896, 1.965, 2.83], [-5.896, -5.896, 2.83], [-9.826, -3.931, 4.172], [-1.965, -3.931, 4.172], [-5.896, -3.931, 4.172], [-5.896, 0.0, 4.172], [-1.965, 0.0, 4.172], [-7.861, -3.931, 5.513], [-7.861, 0.0, 5.513], [-3.93, -3.931, 5.513], [-3.93, 0.0, 5.513], [0.0, 0.0, 5.513], [-7.843, -1.965, 6.965], [-7.922, 1.962, 6.948], [-3.904, -1.958, 6.971], [-3.949, 1.956, 7.003], [-3.897, -5.894, 6.913], [-6.012, 1.975, 8.379], [-5.814, -5.925, 8.347], [-5.863, -1.985, 8.392], [-9.82, -1.932, 8.372], [-1.969, -1.921, 8.462], [-5.889, -3.967, 9.774], [-5.929, -0.028, 9.813], [-9.807, -3.873, 9.761], [-2.074, -3.917, 9.802], [-1.873, 0.035, 9.842], [-7.953, -0.757, 10.754], [-3.794, -1.408, 11.219], [-4.008, 1.888, 10.858], [-4.006, -4.588, 11.134], [-3.838, -7.307, 11.155], [-7.811, -3.111, 11.286], [-6.814, 2.883, 13.133], [-5.068, -2.984, 13.241], [-9.004, -0.897, 13.348], [-2.888, 0.833, 13.39], [-3.95, -5.885, 14.208], [-2.008, -2.001, 14.344], [-5.971, -0.023, 14.331], [-7.924, -3.915, 14.351], [-7.018, 3.0, 15.516], [-4.881, -3.016, 15.595], [-8.782, -1.01, 15.662], [-3.125, 1.027, 15.691], [-9.899, -2.933, 16.628], [-3.986, -1.009, 16.64], [-7.892, 0.996, 16.634], [-5.919, -4.93, 16.648], [-1.053, -0.0, 17.812], [-2.976, -3.952, 17.829], [-5.026, 1.985, 17.828], [-6.897, -1.99, 17.837], [-3.985, -0.988, 18.986], [-5.954, -4.935, 18.99], [-7.916, 0.972, 18.988], [-9.887, -2.962, 18.979], [-2.018, -1.967, 20.073], [-3.986, -5.905, 20.073], [-5.948, -0.003, 20.076], [-7.914, -3.938, 20.075], [-4.966, -2.957, 21.243], [-3.006, 0.974, 21.246], [-8.897, -0.992, 21.245], [-6.936, 2.941, 21.244], [-2.026, -1.971, 22.414], [-3.993, -5.901, 22.411], [-5.947, -0.01, 22.417], [-7.911, -3.942, 22.413], [-3.006, -3.936, 23.498], [-1.043, -0.004, 23.494], [-6.927, -1.977, 23.498], [-4.963, 1.956, 23.496], [-7.919, 0.974, 24.665], [-9.881, -2.95, 24.653], [-3.989, -0.995, 24.69], [-5.952, -4.92, 24.682], [-3.016, -3.949, 25.839], [-1.042, 0.004, 25.832], [-6.93, -1.988, 25.838], [-4.959, 1.967, 25.833], [-8.894, -1.0, 26.899], [-6.93, 2.959, 26.872], [-4.967, -2.95, 26.961], [-3.013, 0.956, 26.942], [-3.982, -5.906, 28.129], [-1.999, -1.995, 28.094], [-7.915, -3.938, 28.126], [-5.981, 0.014, 28.107]]}, "structure_relaxed_in_r2scan": {"lattice_angstrom": [[-7.861, 3.931, 0.0], [-3.93, -7.861, 0.0], [-2.19, 4.168, 46.197]], "species": ["Si", "Si", "Si", "Si", "Si", "Si", "Si", "Si", "La", "La", "La", "La", "As", "P", "P", "P", "P", "P", "Ga", "Ga", "Ga", "Ga", "Ga", "As", "As", "As", "As", "As", "Ga", "Ga", "Ga", "Ga", "Ga", "P", "P", "P", "P", "P", "Ga", "Ga", "Ga", "Ga", "Ga", "As", "As", "As", "As", "As", "Ga", "Ga", "Ga", "Ga", "Ga", "P", "P", "P", "P", "P", "Ga", "Ga", "Ga", "Ga", "Ga", "As", "As", "As", "As", "As", "Ga", "Ga", "Ga", "Ga", "Ga", "P", "P", "P", "P", "P", "Ga", "Ga", "Ga", "Ga", "Ga", "As", "As", "As", "As", "As", "Ga", "Ga", "Ga", "Ga", "Ga", "P", "P", "P", "P", "P", "Ga", "Ga", "La", "Ga", "Ga", "Ga", "As", "As", "As", "As", "La", "La", "La", "La", "Si", "Si", "Si", "Si", "Si", "Si", "Si", "Si", "La", "La", "La", "La", "Si", "Si", "Si", "Si", "Si", "Si", "Si", "Si", "La", "La", "La", "La", "Si", "Si", "Si", "Si", "Si", "Si", "Si", "Si", "La", "La", "La", "La", "Si", "Si", "Si", "Si", "Si", "Si", "Si", "Si", "La", "La", "La", "La"], "cartesian_positions_angstrom": [[-4.745, -1.221, -17.079], [-6.691, -5.199, -17.053], [-8.634, 0.799, -17.0], [-10.674, -3.255, -16.985], [-9.69, -1.182, -16.146], [-5.68, -3.154, -16.054], [-3.797, 0.698, -15.992], [-7.685, 2.672, -15.888], [-8.562, -4.243, -14.754], [-6.764, -0.426, -14.785], [-2.725, -2.102, -14.72], [-4.85, -6.126, -14.612], [-9.697, -1.621, -13.784], [-5.979, -3.776, -12.799], [-1.974, -0.093, -12.601], [-1.917, -3.679, -12.43], [-5.84, 0.85, -12.308], [-9.857, -4.781, -12.265], [-4.088, -3.9, -11.287], [-7.751, -4.055, -11.201], [-0.115, -0.165, -11.16], [-3.828, 0.13, -11.166], [-7.796, 0.12, -11.058], [-3.919, -5.921, -9.848], [-7.858, -1.994, -9.828], [-3.987, -1.93, -9.8], [-7.76, -5.882, -9.6], [-7.931, 1.976, -9.538], [-9.825, -1.953, -8.375], [-5.92, -1.969, -8.333], [-5.791, -5.905, -8.259], [-5.867, 1.978, -8.252], [-2.082, -1.98, -8.248], [-9.823, -3.895, -6.956], [-1.987, -3.958, -6.949], [-5.879, -3.92, -6.947], [-5.898, -0.014, -6.948], [-1.967, -0.006, -6.922], [-7.861, -3.931, -5.61], [-7.861, 0.0, -5.61], [-3.93, -3.931, -5.61], [-3.93, 0.0, -5.61], [0.0, 0.0, -5.61], [-7.861, -1.965, -4.171], [-7.861, 1.965, -4.171], [-3.93, -1.965, -4.171], [-3.93, 1.965, -4.171], [-3.93, -5.896, -4.171], [-9.826, -1.965, -2.731], [-1.965, -1.965, -2.731], [-5.896, -1.965, -2.731], [-5.896, 1.965, -2.731], [-5.896, -5.896, -2.731], [-9.826, -3.931, -1.39], [-1.965, -3.931, -1.39], [-5.896, -3.931, -1.39], [-5.896, 0.0, -1.39], [-1.965, 0.0, -1.39], [-7.861, -3.931, -0.048], [-7.861, 0.0, -0.048], [-3.93, -3.931, -0.048], [-3.93, 0.0, -0.048], [0.0, 0.0, -0.048], [-7.861, -1.965, 1.39], [-7.861, 1.965, 1.39], [-3.93, -1.965, 1.39], [-3.93, 1.965, 1.39], [-3.93, -5.896, 1.39], [-9.826, -1.965, 2.83], [-1.965, -1.965, 2.83], [-5.896, -1.965, 2.83], [-5.896, 1.965, 2.83], [-5.896, -5.896, 2.83], [-9.826, -3.931, 4.172], [-1.965, -3.931, 4.172], [-5.896, -3.931, 4.172], [-5.896, 0.0, 4.172], [-1.965, 0.0, 4.172], [-7.861, -3.931, 5.513], [-7.861, 0.0, 5.513], [-3.93, -3.931, 5.513], [-3.93, 0.0, 5.513], [0.0, 0.0, 5.513], [-7.835, -1.967, 6.957], [-7.923, 1.965, 6.952], [-3.91, -1.955, 6.974], [-3.949, 1.96, 6.981], [-3.9, -5.897, 6.924], [-5.996, 1.995, 8.365], [-5.835, -5.92, 8.352], [-5.869, -2.003, 8.403], [-9.808, -1.954, 8.372], [-1.972, -1.917, 8.472], [-5.906, -3.979, 9.777], [-5.936, -0.013, 9.787], [-9.788, -3.876, 9.773], [-2.075, -3.927, 9.775], [-1.899, 0.041, 9.848], [-7.95, -0.708, 10.765], [-3.898, -1.403, 11.176], [-4.023, 1.899, 10.925], [-3.989, -4.549, 11.152], [-3.842, -7.281, 11.14], [-7.817, -3.07, 11.344], [-6.88, 2.895, 13.187], [-4.991, -3.003, 13.31], [-8.896, -1.015, 13.375], [-2.97, 0.862, 13.446], [-3.947, -5.902, 14.256], [-2.023, -2.02, 14.352], [-5.969, -0.059, 14.384], [-7.914, -3.939, 14.39], [-6.952, 2.956, 15.578], [-4.969, -2.984, 15.666], [-8.896, -0.971, 15.712], [-3.028, 0.962, 15.751], [-9.892, -2.95, 16.616], [-3.988, -1.036, 16.63], [-7.912, 0.995, 16.622], [-5.92, -4.946, 16.642], [-1.031, -0.023, 17.825], [-3.007, -3.94, 17.848], [-4.996, 1.959, 17.822], [-6.935, -1.981, 17.847], [-3.982, -0.989, 18.987], [-5.952, -4.928, 18.982], [-7.922, 0.97, 18.982], [-9.891, -2.968, 18.964], [-2.028, -1.971, 20.048], [-3.994, -5.912, 20.043], [-5.943, -0.012, 20.033], [-7.919, -3.954, 20.034], [-4.969, -2.958, 21.202], [-3.003, 0.971, 21.202], [-8.906, -0.994, 21.206], [-6.939, 2.937, 21.203], [-2.03, -1.971, 22.368], [-3.995, -5.898, 22.362], [-5.955, -0.008, 22.36], [-7.916, -3.94, 22.354], [-3.013, -3.942, 23.41], [-1.034, -0.003, 23.404], [-6.934, -1.981, 23.402], [-4.96, 1.959, 23.404], [-7.918, 0.977, 24.579], [-9.885, -2.954, 24.557], [-3.994, -0.994, 24.59], [-5.956, -4.922, 24.59], [-3.016, -3.947, 25.748], [-1.041, -0.003, 25.733], [-6.938, -1.99, 25.741], [-4.968, 1.966, 25.734], [-8.896, -0.999, 26.784], [-6.933, 2.955, 26.752], [-4.972, -2.95, 26.83], [-3.011, 0.969, 26.81], [-3.986, -5.914, 27.974], [-1.996, -2.001, 27.948], [-7.923, -3.94, 27.981], [-5.99, 0.015, 27.946]]}}], "notes_on_the_results": {"notes": ["in cell 1 the two interfaces together are rich in the semiconductor's anions, as the search could choose among a face's endings and add atoms; a real contact with fewer to draw on could have another barrier", "in its cell the two crystals have mixed, so the interface isn't abrupt: the barrier there is that of the mixed layer found, and not of the contact's own crystal and face, and the interface energy includes the heat of that reaction, as far as this thin cell and short search let it go", "the search could add or remove atoms at the chemical potentials given, as if from a reservoir, and the interface energy includes what that gained; had the two crystals been their only source, with pure elements left over or the alloy's proportions shifted, the same cells would give 0.93 J/m², or less if those elements reacted in turn", "along (001) this ordered alloy is a stack of pure planes, and the search tried only three of each face's four endings, so which parent compound's layer meets the contact, and a surplus of up to a plane, may come from that limit or from only a slight preference"]}, "run_times": ["structure search with the learned potential PET-MAD (160 atoms): 1,028 s on 16 vCPUs (AMD EPYC).", "r²SCAN relaxation in our DFT code (160 atoms): 322 s on 16 vCPUs (AMD EPYC).", "r²SCAN single point in our DFT code (160 atoms): 963 s on 60 vCPUs (Intel Xeon)."]}